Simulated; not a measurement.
{"formula": "Cs3Cu2O4", "space_group": "Cmcm", "property": "magnetic ordering temperature, exchange couplings and magnons", "method": {"name": "r²SCAN fit to collinear orders' energies, with a classical Monte Carlo", "program": "The DFT code and UppASD 6.0.2", "known_error": "Our tests had too few crystals with such spins to give its error."}, "notes": ["These values belong to the calculated collinear order, which may well not be the real one, and another order would have others.", "The couplings are from the energies of collinear orders, with the relaxed crystal held. 14 runs were made, in cells of up to 36 atoms. The k-meshes have 24 to 48 points.", "This fit gave KCuF₃ five times its measured temperature, so with spins on Cu its temperatures may be far too high.", "The model leaves out anisotropy, which can hold a collinear order against a small gain.", "The Curie–Weiss temperature is much rougher than an ordering temperature, and can have the wrong sign where couplings compete.", "A coupling's neighbours are the number of such pairs that an atom of its first site has, on average.", "With the same couplings, quantum spins S would have mean-field and Curie–Weiss temperatures (S + 1)/S times as large as these classical ones.", "An element's sites are numbered as they come in the structure.", "The remaining notes are on the crystal's structure and ground state.", "r²SCAN binds monovalent Cu in oxides too weakly against divalent Cu and the metal, by about 0.1 eV for each Cu atom in our test against measurement. So it makes Cu₂O unstable against CuO and Cu, though the real one is stable.", "r²SCAN can choose the wrong magnetic order, or give one to a crystal that really has none."], "caution": "Some of these results are doubtful; see the notes after them.", "structure": {"cell": {"a": 6.448, "b": 10.194, "c": 11.111}, "sites": [["Cs", "4c", 0, 0.3047, 0.25], ["Cs", "8f", 0, 0.3414, 0.577], ["Cu", "4a", 0, 0, 0], ["Cu", "4c", 0, 0.9519, 0.25], ["O", "16h", 0.1924, 0.0481, 0.6149]], "relaxed_in": "r²SCAN", "starting_structure": "a guess, made by putting other elements into another crystal's structure, and relaxing or resizing it with learned potentials"}, "values": {"neel_temperature_K": null, "mean_field_temperature_K": null, "curie_weiss_temperature_K": -7.8, "model_keeps_the_order": false, "magnon_bandwidth_meV": null, "mean_spins_with_what_they_induce_μB": {"Cu2": 1.0}, "chief_couplings": [{"pair": "Cu2–Cu2", "distance_Å": 5.64, "neighbours": 2, "spins": "opposed", "J_meV": -0.97}, {"pair": "Cu2–Cu2", "distance_Å": 7.63, "neighbours": 4, "spins": "opposed", "J_meV": 0.03}, {"pair": "Cu2–Cu2", "distance_Å": 8.57, "neighbours": 4, "spins": "opposed", "J_meV": -0.05}]}, "ground_state": {"method": "r²SCAN", "program": "dft", "energy_above_hull_meV_per_atom": 9, "magnetic_order": "antiferromagnetic"}, "notes_on_the_results": {"notes": ["They are fitted to E = −Σ J e·e over pairs of unit vectors, so a positive J favours parallel spins. There are 5 couplings, out to 8.6 Å, which take in those of longer bonds. Of the couplings, 2 are too small to tell from none, and taken as none. The fit misses the energies by 0.05 meV per spin, where those energies span 2.3 meV per spin. So large a misfit could hide weak couplings that matter, so the results are rough.", "All of one atom's couplings add up to: Cu2 +2.02 meV. In such a sum each counts as positive where it favours this order. In the model, parallel spins lie 2.0 meV per spin above this order, with the structure held.", "Cooled in UppASD, the model ends in another collinear order, 0.13 meV per spin below this order. That gain is 11.7% of the cooled state's energy. In that state the Cu2–Cu2 pairs at 7.63 Å that are opposed in this order have a mean cosine of +1.00.", "In a classical Monte Carlo (UppASD) the cooled state orders at 4.2 K, against 8.8 K in mean field. Since that state isn't the collinear order that was calculated, neither of its temperatures is given as a value.", "The remaining notes are on the crystal's structure and ground state.", "Learned potentials relaxed some other structures of this formula and put them higher, and DFT didn't calculate them, so one may still be lower.", "Without a U, the gap in r²SCAN of a compound with moments on an open d shell can be several times too narrow."]}, "run_times": {"this_property": ["r²SCAN single point, 2 runs (18 atoms, 48 k-points, spin-polarised): 44 to 60 s each on 4 vCPUs (Intel Xeon).", "r²SCAN single point, 12 runs (36 atoms, spin-polarised): from 14 s (24 k-points) to 46 s (36 k-points) on 16 vCPUs (Intel Xeon), summing to 5.8 min.", "UppASD, classical Heisenberg Monte Carlo temperature scan with the model's ground state (2 spins and 10 couplings per cell, supercells of some thousands of spins): 24 s on 16 vCPUs (AMD EPYC).", "Together these used 1.8 vCPU-hours."]}}